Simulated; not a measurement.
{"series": "Core levels of the products of the adsorption of H2O2 on metals with adsorbed O", "what_changes": "the metal, with its usual cover of O", "about": "These values are gathered from the members' own records, and the series may have further members that aren't given here. A pair of members is compared in the methods that have both. The methods disagree on it if two put it in opposite orders, each by more than any stated margin, and it's otherwise too close to tell if one is within that margin. Signs are counted likewise. A percentage is null where the mean size is within the margin. Agreement between methods doesn't show that they're right.", "quantities": [{"quantity": "O 1s binding energy from the Fermi level, in eV", "methods_and_checks": ["Plane-wave PAW DFT in VASP 6.6.1, as the difference of total energies with and without a core hole, corrected on a surface for the hole's periodic images. Each functional takes the same structure, which r²SCAN+rVV10 in our DFT code relaxed, mostly from a learned potential's proposal. Each element's binding energies are tied to one measured line, so the functionals' agreement on their size shows little, and it's their changes between members that test them. The runs have a frozen core, and on our test molecules r²SCAN's 2p shifts of Al, Si, P and S were on average 6 to 7% larger than all-electron PySCF's, by up to 0.6 eV, and some metals' were off by as large a share or more. A small shift whose initial- and final-state parts nearly cancel can be off by a larger one. A member with unlike atoms of an element gives the sort that its note names. Unless the quantity names an element, that atom can be of another element from one member to the next, as the one that binds comes first. Outside metals each face has its own zero, its vacuum level, so a change of binding energy between faces includes that of their potentials, and spectra wouldn't show it as it stands. Members can differ in their site and coverage, and their own records have the known errors."], "members": [{"member": "Mo(110), with half a layer of O in threefold hollows (2×1)", "note": "1s of O in OH, bonded to H, and to 3 Mo of the surface", "r²SCAN": 532.11, "RPBE": 532.09, "PBEsol": 532.25}, {"member": "Ir(111), with a quarter layer of O in fcc hollows (2×2)", "note": "1s of O in OH, bonded to H, and to 2 Ir of the surface", "r²SCAN": 530.1, "RPBE": 530.22, "PBEsol": 530.36}], "agreement": {"margin": 0.1, "all methods": {"on_each_member's_sign": {"agree": 2, "disagree": 0}, "on_each_pair's_order": {"agree": 1, "disagree": 0}}, "RPBE against r²SCAN": {"on_each_member's_sign": {"agree": 2, "disagree": 0}, "on_each_pair's_order": {"agree": 1, "disagree": 0}, "mean_difference": 0.05, "mean_absolute_difference_as_percent_of_the_mean_size": 0.0, "mean_absolute_difference_in_changes_between_members_as_percent_of_their_mean_size": 7.0}, "PBEsol against r²SCAN": {"on_each_member's_sign": {"agree": 2, "disagree": 0}, "on_each_pair's_order": {"agree": 1, "disagree": 0}, "mean_difference": 0.2, "mean_absolute_difference_as_percent_of_the_mean_size": 0.0, "mean_absolute_difference_in_changes_between_members_as_percent_of_their_mean_size": 6.0}}}, {"quantity": "shift from free H2O2's O bonded to H and O, in eV", "methods_and_checks": ["Plane-wave PAW DFT in VASP 6.6.1, as the difference of total energies with and without a core hole, corrected on a surface for the hole's periodic images. Each functional takes the same structure, which r²SCAN+rVV10 in our DFT code relaxed, mostly from a learned potential's proposal. Each element's binding energies are tied to one measured line, so the functionals' agreement on their size shows little, and it's their changes between members that test them. The runs have a frozen core, and on our test molecules r²SCAN's 2p shifts of Al, Si, P and S were on average 6 to 7% larger than all-electron PySCF's, by up to 0.6 eV, and some metals' were off by as large a share or more. A small shift whose initial- and final-state parts nearly cancel can be off by a larger one. A member with unlike atoms of an element gives the sort that its note names. Unless the quantity names an element, that atom can be of another element from one member to the next, as the one that binds comes first. Outside metals each face has its own zero, its vacuum level, so a change of binding energy between faces includes that of their potentials, and spectra wouldn't show it as it stands. Members can differ in their site and coverage, and their own records have the known errors."], "members": [{"member": "Mo(110), with half a layer of O in threefold hollows (2×1)", "note": "1s of O in OH, bonded to H, and to 3 Mo of the surface; counted from free H2O2's O bonded to H and O", "r²SCAN": -3.67, "RPBE": -3.86, "PBEsol": -3.57}, {"member": "Ir(111), with a quarter layer of O in fcc hollows (2×2)", "note": "1s of O in OH, bonded to H, and to 2 Ir of the surface; counted from free H2O2's O bonded to H and O", "r²SCAN": -5.06, "RPBE": -5.15, "PBEsol": -4.88}], "agreement": {"margin": 0.1, "all methods": {"on_each_member's_sign": {"agree": 2, "disagree": 0}, "on_each_pair's_order": {"agree": 1, "disagree": 0}}, "RPBE against r²SCAN": {"on_each_member's_sign": {"agree": 2, "disagree": 0}, "on_each_pair's_order": {"agree": 1, "disagree": 0}, "mean_difference": -0.14, "mean_absolute_difference_as_percent_of_the_mean_size": 3.2, "mean_absolute_difference_in_changes_between_members_as_percent_of_their_mean_size": 7.2}, "PBEsol against r²SCAN": {"on_each_member's_sign": {"agree": 2, "disagree": 0}, "on_each_pair's_order": {"agree": 1, "disagree": 0}, "mean_difference": 0.14, "mean_absolute_difference_as_percent_of_the_mean_size": 3.2, "mean_absolute_difference_in_changes_between_members_as_percent_of_their_mean_size": 5.8}}}, {"quantity": "shift from the substrate's own line, of a surface atom that the species has changed, in eV", "methods_and_checks": ["Plane-wave PAW DFT in VASP 6.6.1, as the difference of total energies with and without a core hole, corrected on a surface for the hole's periodic images. Each functional takes the same structure, which r²SCAN+rVV10 in our DFT code relaxed, mostly from a learned potential's proposal. Each element's binding energies are tied to one measured line, so the functionals' agreement on their size shows little, and it's their changes between members that test them. The runs have a frozen core, and on our test molecules r²SCAN's 2p shifts of Al, Si, P and S were on average 6 to 7% larger than all-electron PySCF's, by up to 0.6 eV, and some metals' were off by as large a share or more. A small shift whose initial- and final-state parts nearly cancel can be off by a larger one. A member with unlike atoms of an element gives the sort that its note names. Unless the quantity names an element, that atom can be of another element from one member to the next, as the one that binds comes first. Outside metals each face has its own zero, its vacuum level, so a change of binding energy between faces includes that of their potentials, and spectra wouldn't show it as it stands. Members can differ in their site and coverage, and their own records have the known errors."], "members": [{"member": "Mo(110), with half a layer of O in threefold hollows (2×1)", "note": "3d5/2 of surface Mo bonded to O and 10 Mo, and to O of the species", "r²SCAN": 0.23, "RPBE": 0.19, "PBEsol": 0.19}, {"member": "Ir(111), with a quarter layer of O in fcc hollows (2×2)", "note": "4f7/2 of surface Ir bonded to 9 Ir, and to O of the species", "r²SCAN": -0.14, "RPBE": -0.14, "PBEsol": -0.13}], "agreement": {"margin": 0.1, "all methods": {"on_each_member's_sign": {"agree": 2, "disagree": 0}, "on_each_pair's_order": {"agree": 1, "disagree": 0}}, "RPBE against r²SCAN": {"on_each_member's_sign": {"agree": 2, "disagree": 0}, "on_each_pair's_order": {"agree": 1, "disagree": 0}, "mean_difference": -0.02, "mean_absolute_difference_as_percent_of_the_mean_size": 10.8, "mean_absolute_difference_in_changes_between_members_as_percent_of_their_mean_size": 10.8}, "PBEsol against r²SCAN": {"on_each_member's_sign": {"agree": 2, "disagree": 0}, "on_each_pair's_order": {"agree": 1, "disagree": 0}, "mean_difference": -0.015, "mean_absolute_difference_as_percent_of_the_mean_size": 13.5, "mean_absolute_difference_in_changes_between_members_as_percent_of_their_mean_size": 13.5}}}]}